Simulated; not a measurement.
{"title": "H• breaking the Ge–Si dimer bond of (*Ge)(*Si)(*SiF)GeF, from the Ge side, on Si₀.₅Ge₀.₅(100)-(2×1), with one F on each dimer atom, at site 5", "sort": "a radical's attack on a dimer bond", "process": "chemical etching, by neutral molecules or atoms in a vacuum, with no ions, light or solvent", "equation": "(*Ge)(*Si)(*SiF)GeF + H(g) → (*Ge)(*Si)GeHF + *SiF•", "notation": "A star marks an atom that is bound to the rest of the solid, a dot a dangling bond, and (g) one molecule or atom in the gas.", "surface": "Si₀.₅Ge₀.₅(100)-(2×1), with one F on each dimer atom. It was made from the H-ended face, with F in place of each H.", "molecules": ["H, hydrogen atom"], "series": [{"series": "A radical breaks one of a surface atom's bonds (the surface: Si₀.₅Ge₀.₅(100)-(2×1), with one F on each dimer atom; the site: 5; the bond: to *SiF (a dimer bond); the atom's end groups: F; the atom's bonds to the solid: 3; the atom that the radical attacks: the reacting one)", "what_changes": "the etchant", "here": "H"}, {"series": "A radical breaks one of a surface atom's bonds (the etchant: H; the surface: Si₀.₅Ge₀.₅(100)-(2×1), with one F on each dimer atom; the site: 5; the atom's end groups: F; the atom's bonds to the solid: 3; the atom that the radical attacks: the reacting one; the kind of bond: one to the solid)", "what_changes": "the bond", "here": "to *SiF (a dimer bond)"}, {"series": "A radical breaks one of a surface atom's bonds (the etchant: H; the atom's end groups: F; the atom's bonds to the solid: 3; the atom that the radical attacks: the reacting one; the kind of bond: one to the solid)", "what_changes": "the surface and its site, and where an atom has unlike bonds the one that breaks", "here": "Si₀.₅Ge₀.₅(100)-(2×1), with one F on each dimer atom; site 5; (*Ge)(*Si)(*SiF)GeF; bond to *SiF (a dimer bond)"}, {"series": "A radical breaks one of a surface atom's bonds (the etchant: H; the surface: Si₀.₅Ge₀.₅(100)-(2×1), with one F on each dimer atom; the site: 5; the atom's end groups at first: F; the atom that the radical attacks: the reacting one; the kind of bond: one to the solid; the earlier steps' gas: F₂)", "what_changes": "the number of earlier steps on that atom, and where an atom has unlike bonds the one that breaks", "here": "0, (*Ge)(*Si)(*SiF)GeF, bond to *SiF (a dimer bond)"}, {"series": "A radical breaks one of a surface atom's bonds (the etchant: H; the surface: Si₀.₅Ge₀.₅(100)-(2×1), with one X on each dimer atom; the site: atom 54, (*Ge)(*Si)(*SiX)GeX; the bond: to *SiX (a dimer bond); the atom's end groups: X; the atom's bonds to the solid: 3; the atom that the radical attacks: the reacting one)", "what_changes": "the halogen X", "here": "F"}], "method": {"slab": "The slab was cut from the bulk crystal, with 7 atomic layers and an H-capped back. The lowest 2 layers and their H are held. For this record DFT relaxed all but the 32 held atoms of the slab's 80 (Ge₂₈Si₂₈H₁₆F₈), in a periodic cell of 11.07 by 11.07 Å at 90° (1.22 nm²) that is 25 Å high. The cell's sides and the held atoms' places were set beforehand, with our DFT code, another plane-wave PAW code.", "dft": "Plane-wave PAW DFT in VASP 6.6.1, with a cutoff of 500 eV, a 2×2 mesh of k-points shifted from Γ by 0.5 and 0.5 of a step, Gaussian smearing of 0.01 eV and a dipole correction. Each gas is one molecule in a box, at the same cutoff. The PAW datasets are VASP's F_GW_new, Ge_GW, Ge_d, H_GW and Si, whose projectors are applied in real space on slabs. Of an element's two, the one with the d shell as valence is for its atoms in the bonds that the search named, those that leave, those bound to N, O or F before the step, and a gas's. Structures were converged on r²SCAN+rVV10's own forces, to 0.03 eV/Å unless a doubt says otherwise, by our optimiser, in which a learned potential only chooses the next point. Each energy is then a single point from a fresh start, with its total moment held at a whole number. Where a closed shell on a slab had orbitals that polarise easily, or a narrow gap, a start with opposed moments was tried too, and a triplet if that won, if the gap was narrow or, in r²SCAN+rVV10, if one atom had filled and empty levels close together. A molecule with a small gap was tried at other total moments. Other methods began from r²SCAN+rVV10's moments, and on a slab kept an open shell's total. The lowest state is given, and that search can miss a lower one. The values in HSE06-D3(BJ), rev-vdW-DF2 and RPBE are such single points on r²SCAN+rVV10's structures, and not those methods' own minima or saddles. RPBE has no dispersion term, so can put a state that dispersion binds, as it does a large adsorbed molecule, far too high. Short launches in RPBE start each run, seed its spins, and print the charges of r²SCAN+rVV10's orbitals, which they then hold still. Their energies and forces, of which VASP can warn, aren't used. HSE06's exact exchange is on VASP's coarser grid (PRECFOCK = Fast), which by an estimate puts about 1% of such cases off by 0.02 to 0.05 eV, or over 10% of a small value.", "search": "Paths were searched with the potential PET-MAD (PET-MAD-S 1.6, learned from r²SCAN without spin), with D3(BJ) added. From 1 choice of reacting atoms it relaxed 99 poses with the bonds half made, tried to climb from 7 of them to saddles, and drove the bonds from 26 other starts, and found 2 paths, repeats included. One of the lowest paths was then tried in DFT. A path, or another reaction altogether, may exist. Beside those counts, a second search from 25 new starts, with another learned potential, offered DFT no further path. Paths that begin after some other reaction were refused. That was so for 1 of the first search's tries, so another reaction may come first. Products with no other broken bond were also sought from every side of the bond. In a further try DFT led the etchant to the bond along 5 open lines, which PET-MAD had helped to choose. On a line, one of the etchant's atoms was held near points 0.2 Å apart while the rest relaxed roughly, and was then let go. Saddles were sought freely from the humps of any line that ended as asked. Of 5 starts, none gave the step's new bonds with no other change, and 5 took the etchant to another atom or bond."}, "known_errors": ["For five abstractions of H from silanes and germane by H or Br atoms in the gas, whose measured activation energies are 0.03 to 0.22 eV, r²SCAN+rVV10 and HSE06-D3(BJ) gave no barrier, and CCSD(T) on r²SCAN+rVV10's paths was 67% too low, so all missed our mark. The highest step of one atom's removal didn't predict the measured activation energies of eight whole etches of Si and SiO₂, and missed our mark. Three of those, all by halogens or their atoms, had a stage for which no path to a stable product was found, and the other five were off by 0.8 eV on average (about 80%). These checks, and any counts of repeated searches, are from calculations in our DFT code, another code. The quickest 26 of 28 steps that were searched afresh in both codes had the same sort of outcome, though in one a search found only a part of the path. Their r²SCAN+rVV10 barriers and other energies differed by a mean 0.018 eV (under 2%), and by at most 0.05 eV but for two reaction energies (0.13 and 0.28 eV), whose searches probably found different products. The other 2 weren't compared.", "In a random 44 steps with a whole barrier, a harder search from another seed moved that by a mean 0.04 eV (3%), and lowered no highest saddle by over 0.05 eV, but in two it found only a barrier 0.3 or 0.5 eV (5 or 48%) higher. Of eight with a partial or stray path, it lowered one by 1.05 eV (75% of those barriers' mean). Of 11 with no barrier, it gave a saddle in one. ", "Energies are electronic ones, extrapolated to no smearing, with no zero-point, thermal or entropy terms and no spin–orbit coupling. They hold for this slab and coverage, and the slab's size wasn't varied for this case.", "So the lack of a path doesn't show that this step is hard."], "doubts": ["Semilocal DFT spreads an unpaired electron too widely, which usually lowers a radical's barriers, and can remove them.", "The alloy is one random arrangement, with each layer half Ge and every dimer Si–Ge, whereas Ge gathers at a real face.", "Some of these results are doubtful; see the notes after them."], "reacting_bonds": {"mechanism_searched": "The radical binds to the reacting Ge atom, and the bond parts. An attack on the bond's other atom is another step.", "where_the_product's_search_began": "directly", "bonds_to_form": ["Ge54–H81"], "bonds_to_break": ["Ge54–Si55"]}, "outcome": "No path for this step was found, so the barrier is unknown. The search ended thus: “It reacted in another way first.” The product is the lowest that a separate search with the potential found, relaxed by DFT. That was the first search's, and one with just the named bonds changed was then found.", "values": [{"quantity": "barrier", "definition": "No path was found.", "eV": null}, {"quantity": "reaction energy, with further reactions", "definition": "The energy of the surface after the step less that of the reactants apart. It's negative where the step releases energy. It isn't that of the equation as written, since other bonds have changed too (in the surface after the step, Si55–H81 formed).", "eV": null, "withheld_because": ["The surface after the step isn't the equation's product, since Ge54–H81 parted again as it relaxed."]}, {"quantity": "reaction energy to the lowest product found", "definition": "The same equation's energy, to the lowest product found, which DFT relaxed from a copy of the form that one of the further try's lines had reached at a similar atom. No path to that product is given. This case's series take this value. Its route or site: directly. In it Ge54 is bonded to H81, F78, Si43 and Ge46; Si55 is bonded to F79, Si47 and Si48; H81 is bonded to Ge54.", "eV": {"r²SCAN+rVV10": -1.48, "HSE06-D3(BJ)": -1.37, "rev-vdW-DF2": -1.5, "RPBE": -1.11}, "agreement": "The slab's 3 methods with dispersion agree on the sign, and span 0.13 eV, or 9% of r²SCAN+rVV10's value. RPBE, without dispersion, has the same sign as r²SCAN+rVV10."}], "states": {"about": "All of these are r²SCAN+rVV10's, unless a key names another method. An atom's number is its place in the cell, and a bonded neighbour is any atom within about 1.3 times the sum of the covalent radii, which at a saddle can be a mere contact. Stiff vibrations are the harmonic ones above 1300 cm⁻¹, of the atoms around the reacting bonds alone. An atom's moment is that within its Voronoi cell. A slab's gap and edges are those of the whole thin slab at its k-points, surface states and underside included, so they aren't the material's own. Those points omit Γ, so they can overstate even the slab's gap, and serve only to compare states. The dipole is the whole cell's, and is positive where its positive end is on top. Bader's charges are left out where their basins were doubtful, and on a slab with covalent bonds between like atoms, where their signs can mislead. Hirshfeld's are on another scale, and are usually several times smaller. ", "in_order": [{"state": "the surface before the step", "is": "a minimum", "lengths_Å": {"Ge54–Si55": 2.47}, "bonded_neighbours_Å": {"Ge54": "F78 1.75, Si43 2.40, Si55 2.47, Ge46 2.44", "Si55": "F79 1.60, Si47 2.35, Si48 2.36, Ge54 2.47"}, "hirshfeld_charges_e": {"Ge54": 0.19, "Si55": 0.21}, "gap_eV": {"r²SCAN+rVV10": 1.41, "HSE06-D3(BJ)": 1.82}, "band_edges_from_the_vacuum_eV": {"r²SCAN+rVV10": {"highest_filled": -7.05, "lowest_empty": -5.64}, "HSE06-D3(BJ)": {"highest_filled": -7.38, "lowest_empty": -5.55}}, "dipole_e_Å": -1.4}, {"state": "the arriving gas", "is": "an atom of H", "bonded_neighbours_Å": {"H81": "none"}, "hirshfeld_charges_e": {"H81": 0.0}, "moments_muB": {"molecule": 1.0, "H81": 1.0}}, {"state": "the surface after the step", "is": "a minimum", "lengths_Å": {"Ge54–H81": 3.02, "Ge54–Si55": 3.98}, "stiff_vibrations_per_cm": [2166], "bonded_neighbours_Å": {"Ge54": "F78 1.79, Si43 2.43, Ge46 2.46", "Si55": "H81 1.49, F79 1.60, Si47 2.34, Si48 2.35", "H81": "Si55 1.49"}, "hirshfeld_charges_e": {"Ge54": 0.24, "Si55": 0.26, "H81": -0.07}, "moments_muB": {"cell": 1.0, "Ge54": 0.5}, "gap_eV": {"r²SCAN+rVV10": 0.82, "HSE06-D3(BJ)": 1.23}, "band_edges_from_the_vacuum_eV": {"r²SCAN+rVV10": {"highest_filled": -6.67, "lowest_empty": -5.85}, "HSE06-D3(BJ)": {"highest_filled": -6.95, "lowest_empty": -5.72}}, "dipole_e_Å": -1.16, "other_bonds_since_the_reactants": "Si55–H81 formed"}]}, "structures": {"about": "Positions in Å of the reacting groups and the atoms that hold them, with the vacuum along +z. The minima and saddles are r²SCAN+rVV10's. The slab is periodic in its plane, so two bonded atoms may be printed a cell apart.", "the surface before the step": "Si43 4.11 9.76 13.85; Ge46 1.30 6.95 13.96; Si47 -1.30 9.65 13.94; Si48 1.42 12.37 13.83; Ge54 2.25 8.88 15.09; Si55 0.49 10.61 15.10; F78 2.72 8.51 16.73; F79 0.14 11.04 16.59", "the surface after the step": "Si43 4.14 9.76 13.82; Ge46 1.30 6.93 13.93; Si47 -1.33 9.67 13.91; Si48 1.41 12.40 13.80; Ge54 2.85 8.30 15.26; Si55 0.02 11.10 15.18; F78 4.12 7.06 15.54; F79 -0.96 12.11 15.95; H81 0.84 10.35 16.17"}, "notes_on_the_results": {"doubts": ["By the surface after the step, Si55–H81 formed too. The equation doesn't show that, and the energies include it.", "One of the potential's lowest adsorbed complexes reacted as DFT relaxed it, by this step or another, so there may be a way with no barrier."]}, "run_times": ["r²SCAN+rVV10 relaxation in VASP, with the learned potential PET-MAD choosing the steps (80 atoms): 667 s on 16 vCPUs (AMD EPYC).", "r²SCAN+rVV10 single point in VASP, after a rough start in RPBE, 6 runs (80 to 81 atoms): 397 to 627 s each on 32 vCPUs (AMD EPYC, Intel Xeon).", "search for the step's paths with the learned potential PET-MAD and D3(BJ), 2 runs (81 atoms): 1,700 to 3,891 s each on 16 vCPUs (AMD EPYC).", "starts for a second search with the learned potential PET-MAD and D3(BJ), 2 runs (81 atoms): 168 to 180 s each on 8 vCPUs (AMD EPYC).", "searches for saddles and their ends with a learned potential, and not DFT, 2 runs (81 atoms): 81 to 88 s each on one shared H100.", "r²SCAN+rVV10 relaxation in VASP, with the learned potential PET-MAD choosing the steps, 5 runs (80 to 81 atoms): 584 to 6,644 s each on 32 vCPUs (AMD EPYC, Intel Xeon).", "r²SCAN+rVV10 relaxation of a molecule in VASP, with the learned potential PET-MAD choosing the steps (1 atoms): 103 s on 8 vCPUs (AMD EPYC).", "r²SCAN+rVV10 single point of a molecule in VASP, after a rough start in RPBE (1 atoms): 146 s on 8 vCPUs (AMD EPYC).", "r²SCAN+rVV10 search for saddles and their ends in VASP, with the learned potential PET-MAD choosing the steps, 2 runs (81 atoms): 7,908 to 8,351 s each on 32 vCPUs (AMD EPYC).", "search for the lowest product with the learned potential PET-MAD and D3(BJ), 2 runs (81 atoms): 201 to 430 s each on 16 vCPUs (AMD EPYC).", "rev-vdW-DF2 single point of a molecule in VASP, after a rough start in RPBE (1 atoms): 72 s on 8 vCPUs (AMD EPYC).", "RPBE single point of a molecule in VASP, after a rough start in RPBE (1 atoms): 32 s on 8 vCPUs (Intel Xeon).", "HSE06-D3(BJ) single point of a molecule in VASP, after a rough start in RPBE (1 atoms): 55 s on 8 vCPUs (AMD EPYC).", "rev-vdW-DF2 single point in VASP, after a rough start in RPBE (80 atoms): 339 s on 16 vCPUs (AMD EPYC).", "RPBE single point in VASP, after a rough start in RPBE (80 atoms): 606 s on 16 vCPUs (AMD EPYC).", "HSE06-D3(BJ) single point in VASP, after a rough start in RPBE, 4 runs (80 to 81 atoms): 1,542 to 2,540 s each on 32 vCPUs (AMD EPYC, Intel Xeon).", "rev-vdW-DF2 single point in VASP, after a rough start in RPBE, 3 runs (81 atoms): 302 to 450 s each on 32 vCPUs (AMD EPYC).", "RPBE single point in VASP, after a rough start in RPBE, 3 runs (81 atoms): 222 to 295 s each on 32 vCPUs (AMD EPYC).", "r²SCAN+rVV10 force constants by finite differences in VASP, 4 runs (80 to 81 atoms): 4,706 to 12,378 s each on 32 vCPUs (AMD EPYC, Intel Xeon).", "r²SCAN+rVV10 force constants by finite differences in VASP (1 atoms): 307 s on 8 vCPUs (AMD EPYC).", "search for open lines to the bond with the learned potential PET-MAD and D3(BJ) (81 atoms): 197 s on 16 vCPUs (Intel Xeon).", "r²SCAN+rVV10 search for a direct attack in VASP, with the learned potential PET-MAD choosing the steps, 5 runs (81 atoms): 5,341 to 13,263 s each on 32 vCPUs (AMD EPYC, Intel Xeon).", "search for an intact product with the learned potential PET-MAD and D3(BJ) (81 atoms): 391 s on 16 vCPUs (AMD EPYC)."]}